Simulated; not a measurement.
{"formula": "Cs2CaPaS4", "space_group": "P2/m", "property": "relaxed structure and formation energy", "method": {"name": "r²SCAN+rVV10", "program": "dft", "known_error": "On compounds of Pa to Cm in our tests, with or without rVV10, it missed over 50 measured formation enthalpies by 0.07 to 0.08 eV per atom and 147 volumes by 2.2% on average. Its competing phases and elements may have used any of our builds. Put on one zero, their energies agreed within 0.13 meV per atom in nine of ten, but about one magnetic run in fifty ended in another state."}, "notes": ["A learned potential took the relaxation's first steps, and DFT finished it. No distortion of lower symmetry was looked for, except any that an order of spins or orbitals brings, so the crystal may be unstable against one.", "The values with spin–orbit coupling rest on a further run, with no atom moved and the spins started along c. All the others leave it out. With Pa to Cm we haven't tested the coupling's effect on the formation energy against measurement, and it can differ much between functionals and between programs.", "The hull is built from a list of measured and predicted phases of these elements, in the same method. Most of those were relaxed by a learned potential and then loosely by DFT, which in a few left the potential's cell as it was.", "In our tests the cohesive energies of Th to Cm missed by up to 1 eV per atom.", "A label such as Cs1 counts that element's sites, in the structure's order.", "The formation energy is relative to bcc Cs, fcc Ca, tetragonal Pa and orthorhombic S₈.", "Our list of phases has no other structure of this formula, so none was compared.", "Few compounds of Pa have been made, so a missing competing phase is likelier than usual.", "A partly filled 5f shell has several states in r²SCAN, and a calculation can end in one that is up to 0.1 eV per atom above the lowest, with another gap and another ranking of the magnetic orders.", "The moments on protactinium are the spins alone, without the orbital moment, which opposes the spin and is usually as large or larger. The real moments on protactinium, and their order, may be quite different, or they may vanish.", "Protactinium has no stable isotope, so this crystal is radioactive.", "Its gap is called direct or indirect in the zone of the magnetic cell, which is twice as large as the crystal's primitive cell and folds its bands. r²SCAN puts the filled 5f levels of protactinium too high and the empty ones too low, so the real gap may be much wider than r²SCAN's.", "With spin–orbit coupling a gap in r²SCAN+rVV10 is usually too narrow, so it needn't be nearer the real one than the gap without.", "r²SCAN+rVV10 can choose the wrong magnetic order, or give one to a crystal that really has none."], "structure": {"cell": {"a": 7.148, "b": 4.183, "c": 8.362, "beta": 106.76}, "sites": [["Cs", "1a", 0, 0, 0], ["Cs", "1e", 0.5, 0.5, 0], ["Ca", "1f", 0, 0.5, 0.5], ["Pa", "1g", 0.5, 0, 0.5], ["S", "2m", 0.2426, 0, 0.6834], ["S", "2n", 0.2818, 0.5, 0.3153]], "relaxed_in": "r²SCAN+rVV10", "before_relaxation": {"source": "a calculated one from the Alexandria database", "space_group": "P2/m", "cell": {"a": 7.248, "b": 4.196, "c": 8.409, "beta": 106.78}, "sites": [["Cs", "1a", 0, 0, 0], ["Cs", "1e", 0.5, 0.5, 0], ["Ca", "1f", 0, 0.5, 0.5], ["Pa", "1g", 0.5, 0, 0.5], ["S", "2m", 0.2451, 0, 0.6813], ["S", "2n", 0.2846, 0.5, 0.3174]]}}, "values": {"formation_energy_eV_per_atom": -1.949, "energy_above_hull_meV_per_atom": 0, "cohesive_energy_eV_per_atom": 4.82, "band_gap_eV": 0.51, "gap_is_direct": true, "least_direct_gap_eV": 0.51, "density_g_per_cm3": 4.61, "volume_Å3_per_atom": 29.93, "magnetic_order": "antiferromagnetic", "kind_of_order_is_decided_in_this_method": true, "net_moment_μB_per_formula_unit": 0.0, "formation_energy_with_spin_orbit_eV_per_atom": -1.948, "band_gap_with_spin_orbit_eV": 0.36, "dimensions_of_bonding": 3, "is_polar": false, "nearest_neighbours_Å": {"Pa–S": 2.71, "Ca–S": 2.86, "Cs–S": 3.43}, "neighbours": {"Cs1": "6 S (4 at 3.51 and 2 at 3.56 Å)", "Cs2": "6 S (2 at 3.43 and 4 at 3.46 Å)", "Ca": "6 S (4 at 2.86 and 2 at 2.87 Å) [CaS₆ octahedron, angles 83 to 97°]", "Pa": "6 S (2 at 2.71 and 4 at 2.79 Å) [PaS₆ octahedron, angles 83 to 97°]", "S1": "1 Pa at 2.71 Å, 2 Ca at 2.86 Å and 3 Cs (2 at 3.46 and 1 at 3.56 Å)", "S2": "2 Pa at 2.79 Å, 1 Ca at 2.87 Å and 3 Cs (1 at 3.43 and 2 at 3.51 Å)"}, "lowest_mixture_of_other_formulas": [{"formula": "Cs3Ca2PaS6", "space_group": "C2/m", "share_of_atoms": 0.75, "formation_energy_eV_per_atom": -2.0, "structure_is_from": "Alexandria"}, {"formula": "Cs2PaS3", "space_group": "C2/m", "share_of_atoms": 0.188, "formation_energy_eV_per_atom": -1.747, "structure_is_by_analogy": true}, {"formula": "PaS", "space_group": "Fm-3m", "share_of_atoms": 0.062, "formation_energy_eV_per_atom": -1.753, "structure_is_by_analogy": true}], "energy_above_that_mixture_meV_per_atom": -12}, "notes_on_the_results": {"notes": ["Through its 6 S, Ca shares edges with 2 Ca and 4 Pa. Through its 6 S, Pa shares edges with 4 Ca and 2 Pa. That count leaves out Cs.", "Spin–orbit coupling changes the gap by at most a third, and on average narrows the direct gaps by under a third of the least one, so the bands are taken not to be inverted by it."]}, "run_times": {"relaxation_and_ground_state": ["The learned potential PET-MAD, first guess at the structure, which DFT may not use (8 atoms): 9 s on 4 vCPUs (Intel Xeon).", "r²SCAN+rVV10 single point, 2 runs (8 atoms): 11 s (36 k-points, spin-polarised) and 20 s (200 k-points, light settings) on 4 vCPUs (Intel Xeon).", "r²SCAN+rVV10 single point, 13 runs (spin-polarised): from 6 s (8 atoms, 240 k-points, light settings) to 22 s (16 atoms, 100 k-points, light settings) on 16 vCPUs, summing to 2.1 min.", "r²SCAN+rVV10 relaxation (8 atoms, 168 k-points, spin-polarised, 5 steps): 21 s on 16 vCPUs (Intel Xeon).", "r²SCAN+rVV10 single point, 8 runs (spin-polarised): from 16 s (16 atoms, 100 k-points, light settings) to 85 s (16 atoms, 84 k-points) on 16 vCPUs, summing to 5.9 min.", "r²SCAN+rVV10 relaxation (16 atoms, 48 k-points, spin-polarised, 5 steps): 64 s on 16 vCPUs (AMD EPYC).", "r²SCAN+rVV10 single point with band energies, 3 runs (16 atoms, spin-polarised): from 84 s (30 k-points, bands at 11 k-points) to 1.9 min (84 k-points, bands at 79 k-points) on 16 vCPUs (Intel Xeon), summing to 4.7 min.", "r²SCAN+rVV10+SOC single point with band energies, 2 runs (16 atoms, 30 k-points): 23 s (bands at 11 k-points) and 27 s (with a search for the band edges over many further k-points) on 16 vCPUs (AMD EPYC).", "Together these used 4.0 vCPU-hours."]}}